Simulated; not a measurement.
{"formula": "Ta2WMo6", "space_group": "C2/m", "property": "electric field gradients and quadrupole couplings", "method": {"name": "r²SCAN", "program": "dft", "known_error": "In our tests on 74 crystals, 83 quadrupole couplings of various elements lay typically 10% from the measured ones, and within 25% four times in five, though small ones can be far off."}, "notes": ["The gradients are for atoms at rest. Vzz is the tensor's principal value of largest size. A coupling is the size of eQVzz/h, for the isotope's tabulated quadrupole moment Q (Stone, IAEA, INDC(NDS)-0833, 2021). A site's number counts its element's sites in the structure's order.", "Spin–orbit coupling is left out, which can move the gradients at and beside Ta and W. In our tests it moved some heavy elements' by next to nothing, and Bi's in Bi₂Se₃ by over half.", "We haven't compared a gradient at W with measurement, so the known error doesn't cover it."], "caution": "Some of these results are doubtful; see the notes after them.", "values": {"sites": {"Ta": {"Vzz_1e21_V_per_m2": -2.92, "asymmetry": 0.48, "isotope": "181Ta", "quadrupole_coupling_size_MHz": 224, "highest_NQR_line_MHz": 46.8}, "W": {"Vzz_1e21_V_per_m2": -4.69, "asymmetry": 0.05}, "Mo1": {"Vzz_1e21_V_per_m2": -0.85, "asymmetry": 0.49, "Vzz_axis": "along a (along its bonds to Mo and W)", "isotope": "95Mo", "quadrupole_coupling_size_MHz": 0.453, "highest_NQR_line_MHz": 0.13}, "Mo2": {"Vzz_1e21_V_per_m2": 0.35, "asymmetry": 0.84, "Vzz_axis": "at 56° to its shortest bond (to Mo)", "isotope": "95Mo", "quadrupole_coupling_size_MHz": 0.185, "highest_NQR_line_MHz": 0.05}, "Mo3": {"Vzz_1e21_V_per_m2": -1.1, "asymmetry": 0.33, "Vzz_axis": "along b", "isotope": "95Mo", "quadrupole_coupling_size_MHz": 0.584, "highest_NQR_line_MHz": 0.172}}}, "structure": {"cell": {"a": 13.158, "b": 4.489, "c": 5.276, "beta": 111.39}, "sites": [["Ta", "4i", 0.1132, 0, 0.5595], ["W", "2a", 0, 0, 0], ["Mo", "4i", 0.2226, 0, 0.117], ["Mo", "4i", 0.3338, 0, 0.6711], ["Mo", "4i", 0.4457, 0, 0.2221]], "relaxed_in": "r²SCAN", "starting_structure": "a calculated one from the Alexandria database"}, "ground_state": {"method": "r²SCAN", "program": "dft", "energy_above_hull_meV_per_atom": 28, "magnetic_order": "none"}, "notes_on_the_results": {"notes": ["At Mo1, a coarser mesh of k-points changes the gradient by 9%.", "At Mo2, a coarser mesh of k-points changes the gradient by 20%.", "At Mo3, a coarser mesh of k-points changes the gradient by 7%.", "By Löwdin's projections, Mo1's d orbitals hold 5.23 electrons, and dxy + dx²−y² − (dxz + dyz)/2 − dz² is +0.01, with z along the axis of Vzz; Mo2's d orbitals hold 5.30 electrons, and dxy + dx²−y² − (dxz + dyz)/2 − dz² is −0.01, with z along the axis of Vzz; Mo3's d orbitals hold 5.28 electrons, and dxy + dx²−y² − (dxz + dyz)/2 − dz² is −0.07, with z along the axis of Vzz. These counts move charge from anions to cations, so they compare only between sites with like neighbours, and to about 0.03 electron. A positive imbalance makes Vzz more positive, but uneven p orbitals, which aren't counted, often outweigh it.", "At Ta and W, a coarser mesh of k-points may change the gradient by up to a quarter, or by 0.04 × 10²¹ V/m² where it is small.", "Where the asymmetry is near 1, Vzz's sign and axis say little."]}, "run_times": {"this_property": ["r²SCAN single point with electric field gradients, 2 runs (9 atoms): 22 s (1,296 k-points) and 38 s (2,880 k-points) on 16 vCPUs (AMD EPYC).", "r²SCAN single point (9 atoms, 588 k-points): 13 s on 16 vCPUs (AMD EPYC).", "Together these used 19 vCPU-minutes."]}}